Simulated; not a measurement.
{"formula": "RbSmMgS3", "space_group": "P2_1/m", "property": "core-level shift in X-ray photoemission", "of": {"line": "Sm 3d", "reference": "fcc samarium, in space group 225"}, "method": {"name": "r²SCAN without spin–orbit coupling, with a core electron taken out of one atom in a supercell of 48 atoms, and the valence electrons relaxed (ΔSCF). Our own script subtracts the reference crystal's result", "program": "VASP 6.6.1, with our DFT code and pydefect 0.10.1 for a charged supercell's images", "known_error": "We have set no line of Sm against a measurement, and it may miss by more than other elements' did. In our tests on 31 lines of mostly covalent crystals with a gap and no oxygen or halogen, it missed the measured shifts by 0.3 eV on average, usually too high, and by about 0.9 in diamond, AlN and ZnS, while in ionic oxides most shifts were about 1 eV too high."}, "notes": ["The hole leaves the supercell charged. The screening part includes a correction of +0.48 eV for its periodic images, with the electrons' permittivity of 3.3 to 4.3 that our DFT code gives in r²SCAN.", "Counted from the valence band's top, as the known error's measurements of such crystals are too, a shift tells as much of that top as of the atom's charge. Counted from the Fermi level, as most spectra are, the line would lie higher by up to that top's real distance from the conduction band. The top is r²SCAN's, whose error differs between kinds of state, so a small shift between two crystals with unlike tops may be the functional's.", "The 4f electrons of Sm are held in the core, so the line is counted from a valence band's top that leaves out their levels, though those may be the real crystal's highest filled ones.", "The 4f shell of Sm is frozen as in the trivalent ion, so it neither screens a hole nor couples to it. A real line is a multiplet, and lies several eV away if the ion has another valence.", "A positive shift is a higher binding energy than the reference's. The initial-state part is from the level's depth in the ground state, and the screening part is positive where the hole is screened less well than in the reference. Satellites, vibrations and surfaces are left out.", "The level's depth is from the crystal's own cell, and the screening part from two runs of the supercell with the same settings, with the hole and without. There the hole's atom is a species of its own, and the others may have softer PAW files.", "The reference was calculated at its structure as relaxed in r²SCAN.", "The remaining notes are on the crystal's structure and ground state.", "Sm is calculated as trivalent, with its 4f electrons held in the core, so their moment and levels are left out. Its PAW file is pslibrary's, regenerated with an added f projector that was set by agreement with VASP.", "Sm's empty 4f level may really lie below the conduction band, and narrow the gap.", "The gap in r²SCAN+rVV10 is usually too narrow, unless a real 4f level lies inside it."], "structure": {"cell": {"a": 8.949, "b": 4.155, "c": 9.65, "beta": 106.38}, "sites": [["Rb", "2e", 0.2047, 0.25, 0.2303], ["Sm", "2e", 0.6672, 0.25, 0.1358], ["Mg", "2e", 0.0854, 0.25, 0.6092], ["S", "2e", 0.1194, 0.25, 0.8626], ["S", "2e", 0.5349, 0.25, 0.844], ["S", "2e", 0.8102, 0.25, 0.46]], "relaxed_in": "r²SCAN+rVV10", "starting_structure": "a calculated one from the Alexandria database"}, "values": {"binding_energy_shift_eV": 0.37, "initial_state_part_eV": -1.45, "screening_part_eV": 1.82, "counted_from": "the valence band's top", "reference_counted_from": "the Fermi level"}, "ground_state": {"method": "r²SCAN+rVV10", "program": "our DFT code", "energy_above_hull_meV_per_atom": 87, "magnetic_order_without_4f_moments": "none"}, "notes_on_the_results": {"notes": ["Only the shift is given, since we have no measured line of the reference to set a scale."]}, "run_times": {"this_property": ["Our DFT code, r²SCAN DFPT permittivity and Born charges with their ground state (12 atoms, 30 k-points, 256-point k-mesh for the field's response in a reduced basis, 480-point k-mesh for the sum of the electric susceptibility): 2.8 min on 16 vCPUs (Intel Xeon).", "pydefect, image-charge correction: 1 s on 4 vCPUs (Intel Xeon).", "Its runs, timed or not, include those on its reference."]}}